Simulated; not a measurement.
{"formula": "IrP3O9", "space_group": "Cc", "property": "relaxed structure and formation energy", "method": {"name": "r²SCAN", "program": "dft", "known_error": "On oxides and halides in our tests, it missed measured formation enthalpies by 0.07 eV per atom and volumes by 1% on average. Its competing phases and elements may have used any of our builds. Put on one zero, their energies agreed within 0.13 meV per atom in nine of ten, but about one magnetic run in fifty ended in another state."}, "notes": ["A learned potential took the relaxation's first steps, and DFT finished it. No distortion of lower symmetry was looked for, except any that an order of spins or orbitals brings, so the crystal may be unstable against one.", "The values with spin–orbit coupling rest on a further run, with no atom moved. All the others leave it out.", "The hull is built from a list of measured and predicted phases of these elements, in the same method. Most of those were relaxed by a learned potential and then loosely by DFT, which in a few left the potential's cell as it was.", "In our tests the cohesive energies of 22 transition metals missed by 0.4 eV per atom on average, and a compound carries its elements' errors in proportion.", "A label such as Ir1 counts that element's sites, in the structure's order.", "The formation energy is relative to fcc Ir, black P (measured enthalpies usually start from red P or else from white P, which lies higher) and O₂ molecules.", "A real form can lie above another if it is made at high pressure or temperature. DFT can also misrank two forms, as r²SCAN puts rutile above anatase, and hcp Co above bcc.", "In our tests on compounds of Rh, Ir, Pd, Pt or Au with oxygen or a halogen, the gap in r²SCAN was typically 30 to 50% narrower than HSE06's, which may itself be too wide.", "With spin–orbit coupling a gap in r²SCAN is usually too narrow, so it needn't be nearer the real one than the gap without."], "caution": "Some of these results are doubtful; see the notes after them.", "structure": {"cell": {"a": 13.118, "b": 19.257, "c": 9.378, "beta": 127.23}, "sites": [["Ir", "4a", 0, 0.0798, 0], ["Ir", "4a", 0.0027, 0.4114, 0.0041], ["Ir", "4a", 0.4793, 0.2561, 0.9684], ["P", "4a", 0.1243, 0.1961, 0.3012], ["P", "4a", 0.1276, 0.1356, 0.8074], ["P", "4a", 0.1447, 0.4746, 0.8384], ["P", "4a", 0.2237, 0.355, 0.7112], ["P", "4a", 0.2506, 0.3131, 0.2552], ["P", "4a", 0.2657, 0.0193, 0.7734], ["P", "4a", 0.3483, 0.1378, 0.6562], ["P", "4a", 0.3518, 0.1965, 0.1561], ["P", "4a", 0.3669, 0.4679, 0.6846], ["O", "4a", 0.0071, 0.2078, 0.2904], ["O", "4a", 0.0198, 0.1123, 0.8094], ["O", "4a", 0.0409, 0.4688, 0.8589], ["O", "4a", 0.0926, 0.1662, 0.6373], ["O", "4a", 0.0984, 0.1675, 0.1338], ["O", "4a", 0.1279, 0.3101, 0.5573], ["O", "4a", 0.1362, 0.3359, 0.0741], ["O", "4a", 0.1359, 0.4659, 0.2299], ["O", "4a", 0.1513, 0.4036, 0.7593], ["O", "4a", 0.1588, 0.0185, 0.1129], ["O", "4a", 0.2102, 0.2634, 0.3509], ["O", "4a", 0.2169, 0.145, 0.4622], ["O", "4a", 0.2214, 0.0731, 0.8543], ["O", "4a", 0.2175, 0.189, 0.9654], ["O", "4a", 0.2712, 0.4047, 0.6256], ["O", "4a", 0.2809, 0.4769, 0.0297], ["O", "4a", 0.3322, 0.0625, 0.7061], ["O", "4a", 0.3349, 0.2673, 0.2244], ["O", "4a", 0.333, 0.3238, 0.8841], ["O", "4a", 0.3361, 0.3656, 0.3932], ["O", "4a", 0.3518, 0.1876, 0.7809], ["O", "4a", 0.366, 0.1384, 0.272], ["O", "4a", 0.3678, 0.0184, 0.4405], ["O", "4a", 0.3987, 0.4937, 0.8577], ["O", "4a", 0.4592, 0.1411, 0.6497], ["O", "4a", 0.4586, 0.2079, 0.1436], ["O", "4a", 0.4804, 0.4495, 0.6909]], "relaxed_in": "r²SCAN", "before_relaxation": {"source": "a calculated one from the Materials Project", "space_group": "Cc", "cell": {"a": 13.068, "b": 19.229, "c": 9.333, "beta": 127.15}, "sites": [["Ir", "4a", 0, 0.0803, 0], ["Ir", "4a", 0.0027, 0.4118, 0.0042], ["Ir", "4a", 0.4799, 0.2556, 0.9697], ["P", "4a", 0.1241, 0.1966, 0.3012], ["P", "4a", 0.1275, 0.1356, 0.8068], ["P", "4a", 0.1451, 0.4745, 0.8382], ["P", "4a", 0.2247, 0.3547, 0.7129], ["P", "4a", 0.2499, 0.3134, 0.2542], ["P", "4a", 0.265, 0.0188, 0.7722], ["P", "4a", 0.3483, 0.1375, 0.6569], ["P", "4a", 0.352, 0.1964, 0.1574], ["P", "4a", 0.3674, 0.4678, 0.6856], ["O", "4a", 0.007, 0.2083, 0.2903], ["O", "4a", 0.0192, 0.1131, 0.8084], ["O", "4a", 0.0406, 0.4689, 0.8575], ["O", "4a", 0.0935, 0.1666, 0.6376], ["O", "4a", 0.0984, 0.168, 0.1338], ["O", "4a", 0.129, 0.3102, 0.5587], ["O", "4a", 0.1359, 0.3364, 0.0731], ["O", "4a", 0.1365, 0.4669, 0.2282], ["O", "4a", 0.1534, 0.4033, 0.7625], ["O", "4a", 0.1596, 0.0201, 0.1133], ["O", "4a", 0.209, 0.264, 0.3492], ["O", "4a", 0.2177, 0.1465, 0.4631], ["O", "4a", 0.2187, 0.0724, 0.8504], ["O", "4a", 0.219, 0.1877, 0.9663], ["O", "4a", 0.2727, 0.4046, 0.6284], ["O", "4a", 0.2805, 0.4778, 0.0298], ["O", "4a", 0.3291, 0.0623, 0.7023], ["O", "4a", 0.3329, 0.2672, 0.2223], ["O", "4a", 0.3337, 0.3233, 0.8854], ["O", "4a", 0.3355, 0.3656, 0.3924], ["O", "4a", 0.3531, 0.1862, 0.7844], ["O", "4a", 0.3659, 0.139, 0.2743], ["O", "4a", 0.3679, 0.0177, 0.4404], ["O", "4a", 0.3991, 0.494, 0.8584], ["O", "4a", 0.4596, 0.1403, 0.6513], ["O", "4a", 0.4596, 0.2077, 0.1464], ["O", "4a", 0.4809, 0.4494, 0.692]]}}, "values": {"formation_energy_eV_per_atom": -1.934, "energy_above_hull_meV_per_atom": 7, "cohesive_energy_eV_per_atom": 5.23, "band_gap_eV": 2.79, "gap_is_direct": true, "least_direct_gap_eV": 2.79, "density_g_per_cm3": 4.53, "volume_Å3_per_atom": 12.09, "magnetic_order": "none", "formation_energy_with_spin_orbit_eV_per_atom": -1.942, "band_gap_with_spin_orbit_eV": 2.62, "least_direct_gap_with_spin_orbit_eV": 2.62, "dimensions_of_bonding": 3, "is_polar": true, "nearest_neighbours_Å": {"P–O": 1.48, "Ir–O": 2.01}, "neighbours": {"Ir1, Ir2 and Ir3": "6 O at 2.01 to 2.05 Å [IrO₆ octahedron, angles 85 to 96°]", "P1, P2, P3, P4, P5, P6, P7, P8 and P9": "4 O at 1.48 to 1.61 Å", "O1, O2, O3, O4, O5, O6, O7, O8, O10, O19, O20, O21, O22, O23, O24, O25, O26 and O27": "1 P at 1.48 to 1.50 Å and 1 Ir at 2.01 to 2.05 Å (P–O–Ir 128 to 148°)", "O9, O11, O12, O13, O14, O15, O16, O17 and O18": "2 P at 1.57 to 1.61 Å (137 to 149° apart)"}, "lowest_mixture_of_other_formulas": [{"formula": "IrP2O7", "space_group": "P-1", "share_of_atoms": 0.577, "formation_energy_eV_per_atom": -1.822, "structure_is_by_analogy": true}, {"formula": "P2O5", "space_group": "Pnma", "share_of_atoms": 0.404, "formation_energy_eV_per_atom": -2.118, "structure_is_from": "the Materials Project"}, {"formula": "Ir", "share_of_atoms": 0.019}], "energy_above_that_mixture_meV_per_atom": -28}, "notes_on_the_results": {"notes": ["Through its 6 O, each Ir shares corners with 6 P. Through its 4 O, each P shares corners with 2 Ir and 2 P (P–O–P 137 to 149°).", "The crystal lies 7 meV per atom above another structure of this formula, one from the Materials Project in space group P-1. That structure has a formation energy of −1.942 eV per atom and 13.9 Å³ per atom, and is listed with 26 atoms in its primitive cell. On its own mesh of k-points, that structure's gap is 2.8 eV in r²SCAN. The Materials Project or the COD lists a sample in that space group.", "The relaxed crystal is itself among the listed phases, one from the Materials Project, and the Materials Project or the COD lists a sample in its space group.", "No moments survive from a start with parallel spins.", "The band gap is direct, at the zone-boundary point k = (0, 1, 0). Here k is in the reciprocal axes of the conventional cell.", "Its band edges weren't searched for again with spin–orbit coupling, so its gap with that may be too wide."]}, "run_times": {"relaxation_and_ground_state": ["The learned potential PET-MAD, first guess at the structure, which DFT may not use (78 atoms): 26 s on 4 vCPUs (Intel Xeon).", "r²SCAN single point (78 atoms, 12 k-points, spin-polarised): 32 s on 16 vCPUs (AMD EPYC).", "r²SCAN single point (78 atoms, 45 k-points): 2.6 min on 4 vCPUs (AMD EPYC 9R45).", "r²SCAN relaxation (78 atoms, 12 k-points, 6 steps): 97 s on 16 vCPUs (Intel Xeon).", "r²SCAN single point with band energies, 2 runs (78 atoms, 12 k-points): 43 s (bands at 25 k-points) and 96 s (bands at 49 k-points) on 16 vCPUs (AMD EPYC).", "r²SCAN single point (78 atoms, 9 k-points): 16 s on 16 vCPUs (AMD EPYC).", "r²SCAN+SOC single point with band energies (78 atoms, 9 k-points, bands at 11 k-points): 2.1 min on 16 vCPUs (AMD EPYC).", "Together these used 2.0 vCPU-hours."]}}